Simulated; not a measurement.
{"formula": "Si3N4", "space_group": "P31c", "property": "spontaneous polarisation and its reversal", "method": {"name": "r²SCAN, by the Berry phase along a path from a relaxed non-polar structure, at 0 K", "program": "The DFT code, with our own scripts for that structure, the path, the branch and the barrier", "known_error": "No measurement tests this route's polarisation, but those of 22 ferroelectric phases were typically 28% from the measured ones in our tests."}, "notes": ["The polarisation by this route is the change from the reference, a non-polar structure halfway to the reversed crystal, on the one branch that the Berry phase follows over 7 points of a path from there to the crystal, which are interpolated and not relaxed. It is the charge that this route carries, and one that moves other atoms, or turns whole molecules, can give another size or the opposite sign.", "The reference was relaxed with its symmetry held, and is given with its own axes, origin and order of sites.", "The reference is the top of the path. Another route could be easier.", "The remaining notes are on the crystal's structure and ground state.", "The gap in r²SCAN is typically 20 to 30% too narrow, by our tests."], "caution": "Some of these results are doubtful; see the notes after them.", "values": {"spontaneous_polarisation_μC_per_cm2": null, "switching_barrier_upper_bound_meV_per_atom": 251, "polar_well_depth_upper_bound_meV_per_atom": 251, "ideal_switching_field_upper_bound_MV_per_cm": null, "polarisation_by_this_route_μC_per_cm2": 0.6, "its_components_along_the_axes_μC_per_cm2": {"c": -0.6}, "quanta_between_branches_μC_per_cm2": {"c": 30.8}, "shifts_along_the_polarisation_Å": {"Si1": 0.12, "Si2": -0.12, "N1": -0.12, "N2": 0.43, "N3": -0.1, "N4": -0.01}, "reference_band_gap_eV": 5.01, "reference_energy_above_the_crystal_meV_per_atom": 251, "reference_structure": {"space_group": "P-62c", "cell": {"a": 7.591, "c": 5.749}, "sites": [["Si", "6g", 0.2212, 0, 0], ["Si", "6h", 0.0766, 0.5979, 0.25], ["N", "2a", 0, 0, 0], ["N", "2c", "1/3", "2/3", 0.25], ["N", "6g", 0.6731, 0, 0], ["N", "6h", 0.3449, 0.0086, 0.25]]}}, "structure": {"cell": {"a": 7.752, "c": 5.619}, "sites": [["Si", "6c", 0.082, 0.5125, 0], ["Si", "6c", 0.0863, 0.8328, 0.2922], ["N", "2a", 0, 0, 0.2928], ["N", "2b", "1/3", "2/3", 0.9445], ["N", "6c", 0.0034, 0.6852, 0.0386], ["N", "6c", 0.0455, 0.3902, 0.2727]], "relaxed_in": "r²SCAN", "starting_structure": "a calculated one from the Materials Project"}, "ground_state": {"method": "r²SCAN", "program": "dft", "energy_above_hull_meV_per_atom": 0, "magnetic_order": "none"}, "notes_on_the_results": {"notes": ["The polarisation is given as this route's and not as the crystal's, since the route breaks covalent bonds of N and Si, and so doesn't show that a field could reverse the crystal.", "The shifts of the crystal's sites run from the reference to the crystal, and are measured from the mean of the N atoms. The largest shift in any direction is 0.60 Å, of Si.", "No switching field is given, since that needs a clear barrier, and a polarisation that is sizeable and grows steadily all along the path.", "The path has a gap at every point that was calculated.", "Of five possible references that were found, DFT was given only the one that a learned potential, PET-OMat, chose after relaxing each itself. No value here is the potential's."]}, "run_times": {"this_property": ["The learned potential PET-OMat, screening of polarisation-switching paths (28 atoms, 5 paths): 27 s on 4 vCPUs (Intel Xeon).", "r²SCAN relaxation (28 atoms, 36 k-points, 8 steps): 63 s on 4 vCPUs (AMD EPYC).", "r²SCAN single point (28 atoms, 175 k-points): 14 s on 4 vCPUs (AMD EPYC).", "r²SCAN single point with band energies (28 atoms, 36 k-points, bands at 40 k-points): 17 s on 16 vCPUs (Intel Xeon).", "r²SCAN single point with band energies (28 atoms, 36 k-points, bands at 3 k-points): 10 s on 4 vCPUs (AMD EPYC).", "r²SCAN single point with Berry-phase polarisation, 7 runs (28 atoms, 80 k-points): 26 to 52 s each on 4 vCPUs (AMD EPYC), summing to 3.7 min.", "Together these used 27 vCPU-minutes."]}}